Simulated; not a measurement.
{"formula": "CaNiAgGe2", "space_group": "I-4m2", "property": "Bader charges", "method": {"name": "r²SCAN, with Bader's analysis of the density", "program": "our DFT code", "known_error": "In our tests on over 100 crystals, our DFT code's and VASP's mean charges of an element differed by 0.01 e in the median, and by about 0.3 e at most, in perchlorates, where our DFT code's match a calculation with all the electrons."}, "notes": ["A Bader charge is not an oxidation state: in a salt it's usually smaller, and in an alloy it also counts how the atoms share the space.", "Our own script averages the atoms' charges, and gives any maximum of the density on a bond between two like atoms of a non-metal or metalloid to those atoms.", "Electrons between the atoms, as in an electride, count as an atom's unless the density has a maximum there."], "structure": {"cell": {"a": 4.225, "c": 10.275}, "sites": [["Ca", "2a", 0, 0, 0], ["Ni", "2c", 0, 0.5, 0.25], ["Ag", "2d", 0, 0.5, 0.75], ["Ge", "4e", 0, 0, 0.3792]], "relaxed_in": "r²SCAN", "starting_structure": "a calculated one from the Open Quantum Materials Database"}, "values": {"mean_charges_e": {"Ca": 1.42, "Ni": -0.21, "Ag": -0.37, "Ge": -0.42}, "mean_basin_volumes_Å3": {"Ca": 13.9, "Ni": 16.0, "Ag": 19.8, "Ge": 21.0}}, "ground_state": {"method": "r²SCAN", "program": "our DFT code", "energy_above_hull_meV_per_atom": 114, "magnetic_order": "none"}, "run_times": {"this_property": ["Our DFT code, r²SCAN single point with Bader charges (5 atoms, 972 k-points): 18 s on 4 vCPUs (AMD EPYC)."]}}